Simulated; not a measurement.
{"formula": "Co4Ga3Sn", "space_group": "R-3m", "property": "magnetic ground state among collinear orders", "method": {"name": "r²SCAN", "program": "dft", "known_error": "On metals of V to Ni other than oxides and halides in our tests, it told rightly whether a magnet has a net moment or is an antiferromagnet in 82 of 96, made strong magnets' net moments 14% too large on average, and gave moments to 13 of 22 that have no magnetic order. Its competing phases and elements may have used one too. Put on one zero, their energies agreed within 0.13 meV per atom in nine of ten, but about one magnetic run in fifty ended in another state."}, "notes": ["The moments are spins alone, and a site's is that within a sphere whose radius is about 0.4 of its atom's shortest bond.", "A label such as Co1 counts that element's sites, in the structure's order.", "The values with spin–orbit coupling rest on a further run, with no atom moved and the spins started along c. All the others leave it out.", "r²SCAN puts the magnetic metals Cr, Fe and Co too low in energy beside many of their compounds, so one that has been made can seem unstable, most of all where that element is among its competing phases. r²SCAN puts grey tin, the reference for Sn, about 0.1 eV per atom too far below white tin, the metal (against the real difference in Mehl et al., arXiv:2010.07168). So a metal's formation energy can be about 0.1 eV too high for each Sn atom, as our fit to measured intermetallics also finds, with a wide scatter. That changes its energy above the hull only where elemental Sn is a competing phase.", "Plain r²SCAN's moments in the antiferromagnetic metals that we tested were about right where the measured ones are large, but 1 to 2 μB too high where those are about 2 μB or less. Plain r²SCAN also gives moments, small or large, to many metals that have no magnetic order."], "caution": "Some of these results are doubtful; see the notes after them.", "values": {"magnetic_order": "antiferromagnetic", "kind_of_order_is_decided_in_this_method": false, "net_moment_μB_per_formula_unit": 0.0, "site_moments_μB": {"Co1": [0.99, -0.99], "Co2": [0.74, -0.74]}, "with_spin_orbit": {"sizes_of_spin_moments_μB": {"Co": {"from": 0.73, "to": 0.98}}}, "without_it_on_the_same_k_points": {"sizes_of_spin_moments_μB": {"Co": {"from": 0.74, "to": 0.98}}}, "list_of_orders": [{"order": "the ground state's order (spins opposed in all of the Co2–Co2 pairs at 2.89 Å, none of the Co1–Co2 pairs at 2.90 Å and none of the Co1–Co1 pairs at 3.03 Å)", "energy_meV_per_magnetic_atom": -0.6}, {"order": "parallel spins", "energy_meV_per_magnetic_atom": 0}, {"order": "spins opposed in 1/3 of the Co2–Co2 pairs at 2.89 Å, 1/3 of the Co1–Co2 pairs at 2.90 Å and 1/3 of the Co1–Co1 pairs at 3.03 Å", "energy_meV_per_magnetic_atom": 9.1}]}, "structure": {"cell": {"a": 4.119, "c": 20.573}, "sites": [["Co", "6c", 0, 0, 0.1196], ["Co", "6c", 0, 0, 0.3725], ["Ga", "3a", 0, 0, 0], ["Ga", "6c", 0, 0, 0.2536], ["Sn", "3b", 0, 0, 0.5]], "relaxed_in": "r²SCAN", "starting_structure": "a calculated one from the Alexandria database"}, "ground_state": {"method": "r²SCAN", "program": "dft", "energy_above_hull_meV_per_atom": 96}, "notes_on_the_results": {"notes": ["By their coarse meshes of k-points, the list's energies can be several meV off.", "The magnetic order is undecided, since the lowest states are too close to rank with confidence. One of them has a net moment of 2.4 μB per formula unit, and the values are for another. Spins are opposed in all of the Co2–Co2 pairs at 2.87 Å and in none of the Co1–Co2 pairs at 2.90 Å.", "This is the lowest state found from 19 collinear starts. The list's distances and energies, per Co, are from rougher runs with fewer k-points, on the structure relaxed from parallel spins. With the two compared states relaxed and with the full k-points, this state lies 3.9 meV per Co below parallel spins. The list leaves out further states, from +31 up."]}}